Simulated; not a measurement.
{"formula": "LaAl(BO3)2", "space_group": "R-3", "property": "quasiparticle band gap", "method": {"name": "G₀W₀ from r²SCAN, without phonons or spin–orbit coupling, but for the values that name the coupling", "program": "dft", "known_error": "In our tests on 11 crystals to which it gave over 7 eV, G₀W₀ from r²SCAN missed the measured band gap by 0.45 eV on average and by up to 0.9, and was too wide in all five oxides and too narrow in three of four fluorides."}, "notes": ["r²SCAN puts the empty f levels of La among the d levels and mixes the two, which GW on fixed orbitals can't undo. Where those states form the conduction bottom, the gap can come out too wide. In our tests on eleven such crystals, a start from HSE06 gave from 0.7 eV less to 0.5 more than one from r²SCAN, and 0.2 less in the median, where in other wide gaps it gives 0.2 to 0.5 more.", "For the gap with spin–orbit coupling, each band edge is moved as the coupling moves it in r²SCAN.", "Excitons absorb light below this gap: by some tens of meV in a covalent semiconductor, by up to several tenths of an eV in an oxide, and by 1 to 4 eV where molecular ions or separate groups, such as NO₂⁻ or VO₄³⁻, hold them.", "The DFT code gives the quasiparticle levels, and our own scripts extrapolate them in plane waves and k-points and interpolate them onto a denser mesh of k-points.", "Coordinates of k are in the reciprocal axes of the conventional cell."], "caution": "Some of these results are doubtful; see the notes after them.", "structure": {"cell": {"a": 4.804, "c": 15.83}, "sites": [["La", "3a", 0, 0, 0], ["Al", "3b", 0, 0, 0.5], ["B", "6c", 0, 0, 0.2341], ["O", "18f", 0.0205, 0.4199, 0.9046]], "relaxed_in": "r²SCAN", "starting_structure": "a calculated one from the Alexandria database"}, "values": {"band_gap_eV": 8.27, "gap_type": "indirect, but nearly direct", "valence_top_at": "near k = (0.27, −0.24, 0.44)", "conduction_bottom_at": "zone-boundary point k = (0, 0.5, 1)", "least_direct_gap_eV": 8.34, "least_direct_gap_at": "zone-boundary point k = (0, 0.5, 1)", "numerical_error_eV": 0.08, "quasiparticle_weight_at_valence_top": 0.8, "quasiparticle_weight_at_conduction_bottom": 0.84, "gap_between_the_same_states_in_r²SCAN_eV": 6.01, "gap_between_the_same_states_with_bare_exchange_eV": 16.3, "band_gap_with_spin_orbit_eV": 8.2, "least_direct_gap_with_spin_orbit_eV": 8.28}, "ground_state": {"method": "r²SCAN", "program": "dft", "energy_above_hull_meV_per_atom": 10, "band_gap_eV": 5.24, "magnetic_order": "none"}, "notes_on_the_results": {"notes": ["In r²SCAN the conduction-band bottom is at the zone-boundary point k = (0, 0, 1.5), where G₀W₀'s band is too near its own bottom to tell which is lower.", "G₀W₀ changes the order of the bands at the bottom's k-point: another state there starts 0.54 eV lower in r²SCAN, but G₀W₀ lifts it further.", "On 64 k-points, with the screening and the empty bands cut off at 100 eV, G₀W₀'s gap is an unconverged 7.73 eV. Extrapolating the mesh, from 32 and 64 points, changes that by 0.00 eV. Extrapolating the basis, by runs with harder PAW files and cutoffs of up to 400 eV on a coarser mesh, and by a remainder that is fitted to higher cutoffs in small cells, changes it by +0.54 eV. The numerical error is about ±0.08 eV, mostly from the basis.", "Leaving out phonons usually makes so wide a gap wider than the real one, but G₀W₀ itself can fall short here, and the two errors then partly cancel: against measured gaps with the phonons' narrowing removed, G₀W₀ from r²SCAN was 0.3 eV too narrow in MgO and 0.9 in LiF.", "Spin–orbit coupling changes r²SCAN's gap by under 0.02 eV."]}, "run_times": {"this_property": ["G₀W₀@r²SCAN quasiparticle energies with their ground state, 5 runs (10 atoms): from 7 s (4 k-points, 267 bands, 100 eV screening cutoff) to 42 s (4×4×4 k-mesh, 267 bands, 100 eV screening cutoff) on 4 vCPUs (Intel Xeon), summing to 1.9 min.", "G₀W₀@r²SCAN quasiparticle energies with their ground state (10 atoms, 4 k-points, 1,947 bands, 400 eV screening cutoff): 40 s on 16 vCPUs (Intel Xeon).", "r²SCAN single point with band energies, 2 runs (10 atoms, 98 k-points): 7 s (bands at 10 k-points) and 7 s (bands at 2 k-points) on 4 vCPUs (Intel Xeon).", "r²SCAN+SOC single point with band energies (10 atoms, 98 k-points, with a search for the band edges over many further k-points): 7 s on 16 vCPUs (AMD EPYC).", "Together these used 21 vCPU-minutes."]}}